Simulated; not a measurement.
{"formula": "Rb3PtO2", "space_group": "Pnnm", "property": "altermagnetism and spin splitting", "method": {"name": "r²SCAN+rVV10", "program": "dft", "known_error": "Its classing of a given order agreed with a second analysis for all 137 antiferromagnets in our tests, so it is as sure as the calculated order and structure."}, "notes": ["These values belong to the calculated collinear order, which may well not be the real one, and another order would have others.", "The values leave out spin–orbit coupling.", "The remaining notes are on the crystal's structure and ground state.", "Without a U, the gap in r²SCAN+rVV10 of a compound with moments on an open d shell can be several times too narrow.", "The magnetic orders were compared without spin–orbit coupling, which is strong on Pt, and can change which is lowest.", "r²SCAN+rVV10 can choose the wrong magnetic order, or give one to a crystal that really has none."], "caution": "Some of these results are doubtful; see the notes after them.", "values": {"is_altermagnet": false, "largest_spin_moment_within_a_sphere_μB": 0.4, "best_other_order_less_best_altermagnet_meV_per_magnetic_atom": -0.7}, "structure": {"cell": {"a": 5.991, "b": 10.77, "c": 4.542}, "sites": [["Rb", "2a", 0, 0, 0], ["Rb", "4g", 0.3948, 0.234, 0], ["Pt", "2c", 0, 0.5, 0], ["O", "4g", 0.2522, 0.6126, 0]], "relaxed_in": "r²SCAN+rVV10", "starting_structure": "a calculated one from the Open Quantum Materials Database"}, "ground_state": {"method": "r²SCAN+rVV10", "program": "dft", "energy_above_hull_meV_per_atom": 0, "magnetic_order": "antiferromagnetic", "kind_of_order_is_decided_in_this_method": false}, "notes_on_the_results": {"notes": ["In the calculated order, spins are opposed in all of the Pt–Pt pairs at 4.54 Å and in all at 5.99 Å. The real crystal's pattern can be another.", "It isn't an altermagnet, since a translation takes one spin's atoms to the other's, which makes the two spins' bands the same at every k-point. Of the orders that were searched, the best altermagnet lies within 1 meV per Pt of it, which is too close to rank. That compares the best order of each sort on the structure and k-points of the search's rougher runs, and so leaves out what each gains by relaxing.", "The remaining notes are on the crystal's structure and ground state.", "The magnetic order is undecided, since the lowest states are too close to rank with confidence.", "The gap depends on the order: in r²SCAN+rVV10 and on the same k-points, another state, with a net moment of 1.0 μB per formula unit, has a gap that is 0.12 eV narrower."]}}